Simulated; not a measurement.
{"material": "amorphous SiO₂/largely crystalline HfO₂ with an oxide layer of 50% La and 50% Li", "family": "dipole layers between amorphous silica and largely crystalline hafnia", "design": {"dopant": "La", "codopant": "Li", "share": 50}, "added_cations_1e14_per_cm2": {"La": 3.63, "Li": 3.63}, "method": "Learned potentials made this structure. NEP89 quenched the two films, and PET-MAD relaxed them, and then, with every mass set to 25 u, melted the middle of the stack at 5000 K, held it at 3200 K for 4.5 ps, cooled it to 1400 K in 9 ps and then to 100 K, and relaxed it. r²SCAN at 500 eV (PAW, Γ point, dipole correction) then relaxed it for up to 12 steps, towards 0.12 eV/Å. Atoms tagged 0 stayed where the potentials put them, and those tagged 2 moved as one body. The undoped stacks' and crystalline oxides' values were calculated beforehand in the DFT code, with the same PAW files. A threshold shift is the vacuum step of a blank, which is the same stack with a layer of HfO₂, less this stack's.", "check_against_measurements": "This method missed its check: for six elements, differences between mean shifts were 0.32 V off, where 0.25 was allowed and predicting no change gives 0.44. That supports a large change's direction, and not its size. The other quantities are unchecked. No measured shift was compared for Li.", "limits": "There is no silicon channel, gate metal or fixed charge, and the layer was put at the interface by hand. The potentials have no explicit long-range electrostatics. PET-MAD's energies favour large dipoles more than r²SCAN's do, so it probably exaggerates differences between layers. The slab's free faces can set its gap. The melt's height is fixed by an assumed volume for each oxide, which the added thickness mostly repeats.", "note": "This is one small glass. Its step scatters from glass to glass by 0.6 to 1.2 V, depending on the layer, so only the mean of many is a prediction. A state's shares are as the DFT code divides it among the atoms, and another division would give other shares.", "zero_of_the_shifts": "The blank only adds HfO₂ to HfO₂, which should shift nothing, yet its vacuum step lies 0.26 ± 0.05 V from that of the stack with no layer, for an unknown cause. So the zero of these shifts is unsure by about that much, and those from the blank were mostly more negative than the measured ones.", "threshold_shift_of_all_cells_V": {"mean": -0.989, "standard_error": 0.079, "cells": 128, "mean_from_the_stack_with_no_layer": -0.724}, "r2SCAN": {"vacuum_step_hafnia_less_silica_eV": -1.097, "slab_gap_eV": 4.147, "highest_filled_state_shares": {"O": 0.94, "Si": 0.04, "Hf": 0.0, "Li": 0.01, "La": 0.01}, "lowest_empty_state_shares": {"O": 0.06, "Si": 0.0, "Hf": 0.01, "Li": 0.0, "La": 0.92}, "threshold_shift_V": -0.68, "largest_force_left_eV_per_angstrom": 0.411, "dopants": {"La": {"effective_coordination_number": 5.91, "oxygen_bond_angstrom": 2.491, "share_of_its_oxygens_on_Si": 0.67, "share_of_its_oxygens_on_Hf": 0.5}, "Li": {"effective_coordination_number": 2.53, "oxygen_bond_angstrom": 1.991, "share_of_its_oxygens_on_Si": 0.82, "share_of_its_oxygens_on_Hf": 0.18}}, "Si_O_Si_bridges": 39, "oxygens_on_one_Si": 18, "O_O_bonds": 0}, "structure_from_the_learned_potentials": {"cell_angstrom": [10.5, 10.5, 29.0], "elements": "O O Si O Si Si Si O O O O Si O O O O O O O Si O Si O Si O Si Si O O Si O Si O O O O O Si O O Si O Si Si O O Si O O O O Si Si O O O Si O Si O O O O O O O O Si O Si Si O O O O O Hf O O Hf Hf Hf O O Hf O O O O O Hf O O Hf Hf Hf Hf O O O O O Hf O Hf O O O Hf O O O O O O O Hf Hf Hf Hf Hf O Hf Hf O O O O O O Hf O O Hf O O O Hf O O Hf O O O O Li O O La O La Li O La La O O Li O Li", "tags": "1010111001001001011010101001001001000011101110100000010011100111011000101121211111112112222112121211112112212112222211111121211111112111122111111111111111111111", "positions_angstrom": [[0.723, 7.663, 14.823], [4.858, 1.587, 7.76], [5.158, 7.057, 9.629], [4.294, 5.002, 6.838], [0.141, 3.493, 11.426], [2.554, 1.543, 11.492], [2.13, 2.764, 15.705], [9.667, 4.363, 6.242], [8.791, 8.791, 8.386], [9.438, 3.012, 10.509], [9.619, 6.216, 7.906], [8.195, 3.984, 6.863], [4.761, 5.86, 10.787], [8.882, 0.385, 5.291], [7.023, 5.058, 6.507], [6.948, 2.02, 10.256], [2.601, 3.229, 6.026], [1.72, 0.21, 11.698], [7.657, 8.873, 13.243], [2.325, 1.642, 6.127], [0.574, 2.844, 15.29], [7.65, 1.052, 6.137], [1.078, 5.282, 14.019], [9.894, 7.629, 8.642], [4.448, 9.108, 12.989], [5.708, 5.776, 7.095], [1.197, 8.036, 6.366], [5.462, 4.112, 12.706], [0.794, 8.129, 7.964], [0.125, 5.529, 6.812], [5.843, 8.369, 10.201], [8.999, 10.402, 8.391], [2.305, 1.253, 7.73], [10.051, 9.894, 17.887], [0.942, 1.291, 5.384], [7.701, 0.554, 7.689], [5.988, 5.991, 8.682], [3.509, 1.893, 8.637], [3.484, 1.944, 12.747], [9.228, 6.755, 12.564], [10.473, 6.637, 11.564], [0.524, 9.231, 5.514], [4.158, 8.177, 14.226], [1.651, 6.751, 13.8], [8.648, 3.256, 15.016], [8.339, 3.732, 8.46], [9.778, 2.368, 14.294], [3.242, 3.494, 8.646], [4.696, 9.592, 7.203], [5.389, 7.23, 6.433], [7.774, 2.646, 6.084], [4.857, 0.524, 6.502], [4.173, 8.086, 7.111], [7.246, 4.583, 10.773], [3.883, 7.493, 8.604], [3.593, 0.827, 5.518], [7.897, 3.274, 9.987], [2.458, 6.326, 17.13], [6.051, 5.212, 11.687], [1.544, 5.079, 7.472], [6.196, 0.616, 5.603], [5.701, 4.565, 16.012], [1.292, 7.318, 12.257], [10.14, 7.457, 10.223], [0.556, 6.672, 5.745], [9.039, 0.175, 9.977], [0.338, 5.092, 11.235], [10.387, 0.167, 5.871], [2.803, 8.039, 6.25], [2.924, 4.26, 7.242], [7.815, 7.265, 13.227], [10.269, 0.291, 7.481], [5.034, 2.862, 20.527], [8.51, 1.216, 20.867], [6.122, 4.615, 21.885], [7.776, 9.846, 19.293], [1.847, 6.362, 22.862], [5.072, 6.37, 20.466], [3.361, 3.666, 15.178], [1.608, 6.34, 19.02], [6.682, 6.438, 16.371], [3.981, 1.009, 17.236], [10.243, 2.89, 12.861], [8.528, 8.139, 20.913], [9.532, 1.113, 22.64], [7.456, 2.964, 19.086], [0.508, 1.068, 19.597], [6.12, 1.115, 21.892], [8.318, 2.863, 22.987], [3.177, 8.113, 22.824], [7.01, 6.367, 21.267], [6.307, 1.135, 13.259], [5.408, 7.798, 15.26], [1.847, 9.859, 22.866], [4.116, 8.098, 20.995], [7.011, 2.864, 21.268], [1.446, 2.864, 19.214], [8.316, 6.357, 22.982], [7.807, 6.361, 19.357], [3.127, 8.068, 19.107], [5.002, 6.505, 17.54], [0.59, 4.647, 19.659], [9.534, 4.613, 22.627], [10.136, 6.227, 17.946], [6.732, 3.034, 17.058], [3.173, 1.111, 22.813], [0.096, 2.855, 21.924], [2.321, 9.81, 17.446], [7.01, 9.865, 21.27], [3.123, 1.182, 19.078], [2.557, 6.386, 20.983], [8.316, 9.859, 22.993], [0.095, 6.36, 21.926], [0.094, 9.859, 21.935], [6.12, 8.115, 21.894], [0.807, 4.608, 23.7], [4.11, 4.63, 20.983], [4.115, 1.116, 20.99], [3.846, 8.196, 17.172], [9.047, 4.673, 18.931], [5.01, 2.545, 13.827], [7.959, 4.797, 17.127], [9.532, 8.113, 22.636], [8.911, 8.099, 18.795], [3.175, 4.615, 22.812], [0.484, 8.06, 19.481], [5.04, 9.862, 17.225], [2.57, 9.856, 20.992], [1.63, 2.876, 11.071], [8.523, 4.496, 20.904], [3.895, 4.712, 17.12], [5.056, 9.866, 20.434], [0.807, 1.113, 23.709], [8.96, 0.997, 18.829], [7.952, 1.335, 17.025], [4.846, 2.878, 17.779], [2.143, 3.216, 17.287], [1.846, 2.86, 22.86], [0.806, 8.107, 23.707], [7.862, 7.901, 17.07], [1.461, 9.808, 19.232], [2.599, 1.208, 15.68], [9.631, 0.779, 14.542], [2.542, 2.866, 20.984], [3.187, 4.697, 19.09], [0.028, 0.08, 10.996], [6.614, 6.519, 12.446], [7.905, 6.539, 14.699], [6.748, 10.4, 11.168], [5.541, 1.684, 15.708], [9.944, 5.557, 15.569], [3.239, 4.476, 10.478], [3.274, 6.828, 13.862], [0.872, 9.809, 15.612], [7.0, 10.332, 15.16], [3.133, 8.854, 15.337], [3.569, 1.398, 10.165], [9.47, 2.44, 16.558], [9.975, 2.874, 18.243], [2.844, 9.176, 11.957]]}, "structure_after_r2SCAN": {"cell_angstrom": [10.5, 10.5, 29.0], "elements": "O O Si O Si Si Si O O O O Si O O O O O O O Si O Si O Si O Si Si O O Si O Si O O O O O Si O O Si O Si Si O O Si O O O O Si Si O O O Si O Si O O O O O O O O Si O Si Si O O O O O Hf O O Hf Hf Hf O O Hf O O O O O Hf O O Hf Hf Hf Hf O O O O O Hf O Hf O O O Hf O O O O O O O Hf Hf Hf Hf Hf O Hf Hf O O O O O O Hf O O Hf O O O Hf O O Hf O O O O Li O O La O La Li O La La O O Li O Li", "tags": "1010111001001001011010101001001001000011101110100000010011100111011000101121211111112112222112121211112112212112222211111121211111112111122111111111111111111111", "positions_angstrom": [[1.117, 8.558, 14.416], [4.858, 1.587, 7.76], [5.219, 7.131, 9.588], [4.294, 5.002, 6.838], [0.31, 3.744, 11.237], [2.592, 1.793, 11.443], [2.512, 3.705, 15.431], [9.667, 4.363, 6.242], [8.791, 8.791, 8.386], [9.469, 3.24, 10.572], [9.619, 6.216, 7.906], [8.195, 3.984, 6.863], [4.906, 6.048, 10.865], [8.882, 0.385, 5.291], [7.023, 5.058, 6.507], [6.96, 2.23, 10.348], [2.601, 3.229, 6.026], [1.759, 0.537, 12.03], [8.036, 9.241, 12.719], [2.325, 1.642, 6.127], [1.013, 3.116, 15.126], [7.65, 1.052, 6.137], [1.418, 5.989, 14.052], [9.894, 7.629, 8.642], [4.726, 9.577, 12.472], [5.708, 5.776, 7.095], [1.197, 8.036, 6.366], [5.777, 4.409, 12.791], [0.794, 8.129, 7.964], [0.125, 5.529, 6.812], [5.932, 8.463, 10.017], [8.999, 10.402, 8.391], [2.305, 1.253, 7.73], [10.322, 10.934, 17.763], [0.942, 1.291, 5.384], [7.701, 0.554, 7.689], [5.988, 5.991, 8.682], [3.509, 1.893, 8.637], [3.562, 2.511, 12.489], [9.577, 6.933, 12.692], [10.717, 6.843, 11.525], [0.524, 9.231, 5.514], [4.534, 8.929, 13.904], [1.999, 7.418, 13.619], [9.206, 4.22, 14.796], [8.339, 3.732, 8.46], [10.096, 3.039, 14.185], [3.242, 3.494, 8.646], [4.696, 9.592, 7.203], [5.389, 7.23, 6.433], [7.774, 2.646, 6.084], [4.857, 0.524, 6.502], [4.173, 8.086, 7.111], [7.379, 4.823, 10.722], [3.883, 7.493, 8.604], [3.593, 0.827, 5.518], [7.927, 3.437, 10.016], [2.695, 7.395, 16.851], [6.27, 5.482, 11.702], [1.544, 5.079, 7.472], [6.196, 0.616, 5.603], [6.009, 5.658, 16.003], [1.584, 7.628, 11.997], [10.097, 7.551, 10.228], [0.556, 6.672, 5.745], [9.09, 0.273, 9.943], [0.628, 5.326, 11.1], [10.387, 0.167, 5.871], [2.803, 8.039, 6.25], [2.924, 4.26, 7.242], [8.093, 7.679, 13.044], [10.269, 0.291, 7.481], [5.256, 3.962, 20.259], [8.743, 2.336, 20.589], [6.344, 5.725, 21.592], [8.034, 10.932, 19.058], [2.07, 7.471, 22.569], [5.294, 7.479, 20.184], [3.613, 4.784, 14.988], [1.854, 7.451, 18.748], [7.026, 7.451, 16.47], [4.343, 1.981, 17.032], [10.734, 3.295, 12.758], [8.77, 9.126, 20.592], [9.755, 2.222, 22.347], [7.64, 4.167, 18.88], [0.84, 2.15, 19.346], [6.343, 2.224, 21.599], [8.541, 3.972, 22.693], [3.399, 9.223, 22.53], [7.232, 7.477, 20.974], [6.305, 1.366, 13.338], [5.722, 8.71, 15.029], [2.07, 10.968, 22.572], [4.334, 9.217, 20.699], [7.233, 3.974, 20.974], [1.704, 3.972, 18.955], [8.539, 7.467, 22.689], [7.881, 7.467, 18.861], [3.367, 9.228, 18.763], [5.214, 7.603, 17.343], [0.842, 5.77, 19.397], [9.757, 5.723, 22.334], [10.351, 7.38, 17.73], [6.979, 4.057, 16.899], [3.395, 2.221, 22.52], [0.318, 3.965, 21.63], [2.581, 10.929, 16.956], [7.233, 10.975, 20.977], [3.395, 2.142, 18.808], [2.801, 7.5, 20.682], [8.538, 10.969, 22.7], [0.317, 7.47, 21.633], [0.317, 10.968, 21.642], [6.342, 9.224, 21.601], [1.03, 5.718, 23.407], [4.345, 5.736, 20.702], [4.344, 2.21, 20.72], [4.077, 9.204, 16.815], [9.309, 5.779, 18.688], [5.125, 2.837, 13.75], [8.34, 5.759, 16.858], [9.755, 9.223, 22.342], [9.236, 9.203, 18.519], [3.397, 5.724, 22.519], [0.792, 9.157, 19.247], [5.35, 10.796, 16.998], [2.798, 10.932, 20.703], [1.661, 2.971, 10.737], [8.729, 5.722, 20.624], [4.134, 5.741, 16.847], [5.302, 10.972, 20.142], [1.03, 2.223, 23.416], [9.323, 2.019, 18.617], [8.322, 2.426, 16.887], [5.069, 3.879, 17.549], [2.382, 4.102, 17.014], [2.069, 3.97, 22.567], [1.028, 9.217, 23.414], [8.172, 9.151, 16.742], [1.78, 10.901, 18.832], [3.381, 2.293, 15.208], [9.658, 1.488, 14.4], [2.79, 3.949, 20.703], [3.393, 5.732, 18.802], [-0.055, 0.302, 11.14], [6.925, 6.805, 12.359], [8.07, 7.386, 14.655], [6.713, 10.496, 11.132], [5.998, 2.61, 15.626], [10.159, 6.582, 15.332], [3.437, 4.61, 10.568], [3.607, 7.57, 13.725], [1.442, 10.854, 14.781], [7.442, 11.099, 15.311], [3.547, 9.849, 14.863], [3.522, 1.298, 10.14], [9.795, 3.559, 16.428], [10.23, 3.975, 18.1], [3.017, 9.446, 11.562]]}, "run_times": ["melt and quench of 2 cells with the learned potential PET-MAD, 64 runs (160 atoms): 3,018 to 5,734 s each on 4 vCPUs (AMD EPYC, Intel Xeon).", "r²SCAN relaxation, 128 runs (160 atoms): 147 to 932 s each on 16 vCPUs (AMD EPYC, Intel Xeon).", "HSE06 single point, 4 runs (160 atoms): 391 to 880 s each on 16 vCPUs (AMD EPYC, Intel Xeon)."]}